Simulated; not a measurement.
{"formula": "In2AlVO6", "space_group": "R3", "property": "refractive index and optical absorption", "method": {"name": "r²SCAN+U by independent particles, moved to HSE06's gap, without excitons, local fields, phonons or spin–orbit coupling", "program": "dft", "known_error": "We have no test on magnets, and in our tests on 54 other crystals with direct gaps over 1.2 eV, it missed the refractive index measured below the gap by 3% on average."}, "notes": ["In a magnet one shift for all transitions is crude, and those within an ion's own shell, which colour many such crystals, are missing.", "Spin–orbit coupling, which is left out, may change the gap and this spectrum.", "The onsets share the error of HSE06's gap. In our tests on seven magnetic oxides of Ti or V, HSE06's gap was 0.9 to 2.2 eV wider than the measured one.", "The remaining notes are on the crystal's structure and ground state.", "In our tests on oxides, the gap in r²SCAN with a U missed measured ones by 0.5 eV on average, and was about as often too wide as too narrow.", "r²SCAN+U can choose the wrong magnetic order, or give one to a crystal that really has none."], "caution": "Some of these results are doubtful; see the notes after them.", "values": {"refractive_index_at_long_wavelengths": 2.01, "electronic_permittivity": 4.03, "refractive_index_at_589_nm": 2.05, "refractive_index_at_589_nm_by_polarisation": {"across c": 2.08, "along c": 2.0}, "birefringence_at_long_wavelengths": 0.07, "birefringence_at_589_nm": 0.079, "abbe_number": null, "onset_of_direct_absorption_at_1_per_μm_eV": 2.97, "onset_above_band_gap_eV": 0.48, "onset_of_direct_absorption_at_10_per_μm_eV": 4.93, "direct_absorption_at_589_nm_per_μm": 0, "efficiency_of_an_ideal_solar_cell_0.5_μm_thick_by_direct_absorption_percent": 3.1}, "structure": {"cell": {"a": 5.218, "c": 13.693}, "sites": [["In", "3a", 0, 0, 0], ["In", "3a", 0, 0, 0.4993], ["Al", "3a", 0, 0, 0.7159], ["V", "3a", 0, 0, 0.2168], ["O", "9b", 0.0541, 0.7173, 0.7854], ["O", "9b", 0.0639, 0.3574, 0.2897]], "relaxed_in": "r²SCAN+U (U = 1 eV on V)", "starting_structure": "a calculated one from the Alexandria database"}, "ground_state": {"method": "r²SCAN+U", "program": "dft", "energy_above_hull_meV_per_atom": 57, "magnetic_order": "antiferromagnetic"}, "notes_on_the_results": {"notes": ["Every transition is moved up by 1.17 eV, which makes the least direct gap 2.71 eV, as in HSE06. The band gap in HSE06 is 2.50 eV, and without phonons nothing is absorbed between the two.", "The transition across r²SCAN+U's least direct gap is forbidden or nearly so: its Kane energy 2|p|²/m is under 0.01 eV. The first transition at that point whose mean Kane energy is 1 eV or more lies 2.00 eV higher.", "Some polarisation reaches 1 per μm at 2.89 eV, and at 3.01 eV all of them do, a spread of 0.11 eV. By axis, it is first reached at 2.97 eV across c and 2.98 eV along c.", "Up to 10 eV, the mean ε₂, smoothed by 0.1 eV, has peaks of 0.20 at 3.0 eV, 2.4 at 5.3 eV and 4.6 at 7.5 eV.", "The mean index rises by 0.0398 from 656 to 486 nm, for an Abbe number of 26.5, which doesn't count, since the crystal absorbs at or near those wavelengths.", "Sunlight (AM1.5G) offers 6.2 mA/cm² above the band gap of 2.50 eV, of which a film 500 nm thick on a mirror, with no reflection at its front, absorbs 1.6 by direct transitions. With only the radiative loss of a perfect absorber with that gap, a film's efficiency would be 3.1%.", "The order of its spins splits polarisations that the given structure makes alike, so the spread of the onsets is unsure, and the birefringence may owe something to that order."]}, "run_times": {"this_property": ["HSE06 single point with band energies (20 atoms, 32 k-points, bands at 1 k-point, spin-polarised): 57 s on 16 vCPUs (AMD EPYC).", "r²SCAN+U single point with independent-particle optics (20 atoms, 256 k-points, 140 bands, k·p interpolation between the k-points, spin-polarised): 2.6 min on 16 vCPUs (AMD EPYC).", "r²SCAN+U single point with independent-particle optics (20 atoms, 256 k-points, 1 k-point for the optics, 37 empty bands, spin-polarised): 80 s on 16 vCPUs (AMD EPYC).", "Together these used 78 vCPU-minutes."]}}